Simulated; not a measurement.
{"formula": "TaNSe", "space_group": "R-3m", "property": "phonon spectrum", "method": {"name": "harmonic phonons by finite displacements in r²SCAN+rVV10", "program": "The DFT code for the forces and phonopy 4.13 for the interpolation, with our own scripts for the force constants and sums", "known_error": "In our tests of r²SCAN on insulators without moments, the highest optical frequency at Γ, without any longitudinal shift, was typically 1.3% from the measured one (91 crystals) and the entropy at 298 K 1.2% (62), with nine in ten within about 6 and 4%, but one soft polar mode was 30% too low."}, "notes": ["The force constants are from frozen waves at 4 distinct wavevectors, on a superlattice that is at least 6 Å across. The softest waves were calculated again with more k-points.", "The band gap in r²SCAN+rVV10 is too small for Born charges, so the LO–TO splitting is left out near Γ, and the top of each band of modes may be too low. So may the highest frequency, and any gap between the bands may be too wide or not be real.", "The sums over the modes are given whether or not the crystal survives to each temperature, and leave out anharmonicity and thermal expansion.", "An instability between the calculated wavevectors could be missed, as could a weak one to a uniform strain.", "The Debye temperature is that of a Debye spectrum with the same mean frequency, and can lie far from the usual one, which rests on the sound waves.", "Wavevectors q are in the reciprocal axes of the conventional cell.", "The values leave out spin–orbit coupling.", "The remaining notes are on the crystal's structure and ground state.", "With spin–orbit coupling a gap in r²SCAN+rVV10 is usually too narrow, so it needn't be nearer the real one than the gap without."], "caution": "Some of these results are doubtful; see the notes after them.", "structure": {"cell": {"a": 3.47, "c": 28.501}, "sites": [["Ta", "6c", 0, 0, 0.1189], ["N", "6c", 0, 0, 0.1945], ["Se", "6c", 0, 0, 0.3905]], "relaxed_in": "r²SCAN+rVV10", "starting_structure": "a calculated one from the Alexandria database"}, "values": {"has_imaginary_modes": false, "highest_frequency_cm-1": 702, "optical_frequencies_at_gamma_cm-1": [82, 82, 142, 155, 155, 160, 160, 246, 266, 461, 461, 596, 604, 609, 609], "frequencies_at_zone_boundary_cm-1": {"q = (0, 0, 3/2)": [13, 13, 27, 81, 81, 137, 156, 156, 159, 159, 250, 265, 463, 463, 600, 608, 608, 623], "q = (0, 1/2, 1)": [102, 119, 125, 134, 151, 162, 185, 188, 192, 204, 225, 242, 435, 482, 483, 650, 656, 701], "q = (1/2, 0, 1/2)": [102, 118, 126, 132, 153, 161, 184, 186, 194, 203, 227, 241, 435, 481, 483, 650, 655, 702]}, "dispersion_cm-1": {"(ζ, 0, 0)": {"ζ = 0": [0, 0, 0, 82, 82, 142, 155, 155, 160, 160, 246, 266, 461, 461, 596, 604, 609, 609], "ζ = 3/8*": [95, 101, 116, 133, 153, 160, 176, 182, 193, 208, 223, 238, 438, 479, 498, 643, 645, 694], "ζ = 3/4*": [59, 73, 105, 120, 148, 154, 158, 159, 186, 193, 234, 244, 448, 477, 541, 619, 630, 673], "ζ = 9/8*": [16, 41, 72, 89, 116, 134, 156, 159, 168, 170, 245, 258, 458, 468, 578, 606, 615, 643], "ζ = 3/2": [102, 119, 125, 134, 151, 162, 185, 188, 192, 204, 225, 242, 435, 482, 483, 650, 656, 701]}, "(ζ, ζ, 0)": {"ζ = 0": [0, 0, 0, 82, 82, 142, 155, 155, 160, 160, 246, 266, 461, 461, 596, 604, 609, 609], "ζ = 1/6*": [71, 93, 112, 127, 153, 158, 163, 165, 189, 199, 229, 237, 456, 470, 517, 618, 652, 672], "ζ = 1/4*": [110, 125, 134, 150, 166, 167, 180, 183, 193, 212, 216, 216, 461, 467, 483, 638, 677, 682], "ζ = 1/3*": [124, 125, 164, 171, 171, 173, 181, 182, 191, 206, 207, 207, 460, 461, 486, 660, 661, 691], "ζ = 1/2": [102, 119, 125, 134, 151, 162, 185, 188, 192, 204, 225, 242, 435, 482, 483, 650, 656, 701]}, "(0, 0, ζ)": {"ζ = 0": [0, 0, 0, 82, 82, 142, 155, 155, 160, 160, 246, 266, 461, 461, 596, 604, 609, 609], "ζ = 3/8*": [5, 5, 10, 82, 82, 141, 155, 155, 160, 160, 247, 266, 462, 462, 596, 607, 609, 609], "ζ = 3/4*": [9, 9, 19, 81, 81, 139, 156, 156, 160, 160, 248, 265, 462, 462, 598, 609, 609, 614], "ζ = 9/8*": [12, 12, 25, 81, 81, 137, 156, 156, 159, 159, 250, 265, 463, 463, 599, 609, 609, 621], "ζ = 3/2": [13, 13, 27, 81, 81, 137, 156, 156, 159, 159, 250, 265, 463, 463, 600, 608, 608, 623]}}, "density_of_states": {"bin_width_cm-1": 40, "percent_of_modes": [1, 3, 10, 17, 21, 12, 2, 0, 0, 0, 1, 10, 4, 1, 1, 5, 8, 3]}, "mean_frequency_cm-1": 296, "mean_frequency_by_element_cm-1": {"Ta": 159, "N": 557, "Se": 172}, "debye_temperature_of_the_mean_frequency_K": 568, "widest_gap_cm-1": 169, "branch_groups": [{"branches": 12, "range_cm-1": [0, 266], "kinetic_energy_percent": {"Se": 50, "Ta": 49}}, {"branches": 6, "range_cm-1": [435, 702], "kinetic_energy_percent": {"N": 98}}], "zero_point_energy_meV_per_atom": 55.0, "vibrational_free_energy_meV_per_atom": {"50 K": 55, "100 K": 52, "200 K": 40, "298 K": 18, "600 K": -86, "1000 K": -280}, "vibrational_entropy_J_per_K_mol_atoms": {"50 K": 2.0, "100 K": 7.3, "200 K": 17.1, "298 K": 24.7, "600 K": 40.2, "1000 K": 52.5}, "isochoric_heat_capacity_J_per_K_mol_atoms": {"50 K": 4.4, "100 K": 11.0, "200 K": 17.3, "298 K": 20.4, "600 K": 23.5, "1000 K": 24.4}, "isochoric_specific_heat_at_298_K_J_per_g_K": 0.223, "mean_on_site_force_constant_N_per_m": {"Ta": 325, "N": 267, "Se": 149}, "rms_displacement_along_one_axis_at_298_K_Å": null, "rms_displacement_along_one_axis_at_0_K_Å": null, "rms_displacement_by_axis_at_298_K_Å": null}, "ground_state": {"method": "r²SCAN+rVV10", "program": "dft", "energy_above_hull_meV_per_atom": 0, "magnetic_order": "none"}, "notes_on_the_results": {"notes": ["With so small a gap the electrons are smeared by 0.15 eV, as a metal's are, which can put some of them across it.", "No mode is imaginary at the wavevectors that were calculated. Between them the interpolation dips to 16i cm⁻¹ in a few modes, which is probably its own error.", "The zone's boundary is listed only where a wave doubles the cell. The softest mode there has 67% of its kinetic energy on Ta and 28% on Se, and moves the atoms mostly perpendicular to c.", "The displacements are unsettled and may be far off, and the sums at 50 to 200 K are less sure than the rest, since they rest on the longest waves, which the interpolation makes too soft.", "The dispersion's lines are in the reciprocal axes of the conventional cell, and run from Γ up to the wave that doubles the primitive cell. A point with * is interpolated, which is least sure for the lowest branches, and can make a real mode imaginary. On a superlattice under 10 Å across, a low mode with * can be off by half or more, as one was in our test of HfVGe. Here the interpolation may well make the lowest modes too soft. Without the LO–TO splitting, its longitudinal modes may be too low at ζ = 0, and any interpolated point is less sure.", "The remaining notes are on the crystal's structure and ground state.", "The crystal's relaxation moved far from the starting structure.", "In r²SCAN+rVV10, a gap as narrow as this crystal's is often half the real one, or less.", "Spin–orbit coupling takes the ground state's density of states at the Fermi level from 0.00 to 0.05 per eV per atom."]}, "run_times": {"this_property": ["r²SCAN+rVV10 single point (6 atoms, 968 k-points): 16 s on 4 vCPUs (Intel Xeon).", "r²SCAN+rVV10 single point, 26 runs: from 18 s (6 atoms, 968 k-points) to 1.8 min (12 atoms, 972 k-points) on 16 vCPUs, summing to 18 min.", "phonopy, phonon spectrum and thermal properties from given force constants (6 atoms): 2 s on 4 vCPUs (AMD EPYC).", "phonopy, phonon density of states from given force constants (6 atoms): 2 s on 4 vCPUs (AMD EPYC).", "phonopy, phonon dispersion from given force constants (6 atoms): 2 s on 4 vCPUs (AMD EPYC).", "Together these used 4.8 vCPU-hours."]}}